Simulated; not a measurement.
{"formula": "Sn3(P2O7)2", "space_group": "P-1", "property": "effective masses", "method": {"name": "r²SCAN+rVV10 without spin–orbit coupling or phonons, as the bare bands' conductivity masses, averaged over each edge's carriers at 300 K", "program": "The DFT code and BoltzTraP2 26.3.1", "known_error": "We have no test on bands as narrow as its holes', whose masses depend strongly on the functional, and whose real carriers often hop as small polarons, while in our tests the electrons' masses of 12 semiconductors were 8% off HSE06's."}, "notes": ["A carrier's mass is the harmonic mean over directions.", "The distance to the next band is the least at one k-point, among the states within 0.1 eV of the edge.", "Coordinates of k are in the reciprocal axes of the conventional cell.", "The remaining notes are on the crystal's structure and ground state.", "The gap in r²SCAN+rVV10 is typically 20 to 30% too narrow, by our tests."], "caution": "The crystal's structure or ground state is in some doubt; see the notes after the results.", "values": {"electron_mass_mₑ": 2.0, "electron_masses_by_direction_mₑ": {"along a": 0.74, "at 2° from the normal to the ac plane": 9.0, "normal to the ab plane": 29}, "electron_density_of_states_mass_mₑ": 4.6, "effective_density_of_conduction_states_at_300_K_per_cm3": 2.5e+20, "conduction_bottom_at": "near k = (0.01, 0.25, −0.38)", "distance_to_the_next_conduction_band_eV": 1.0, "hole_mass_mₑ": 3.1, "hole_masses_by_direction_mₑ": {"at 14° from c": 1.7, "at 10° from [110]": 3.8, "at 21° from [1−10]": 9.5}, "hole_density_of_states_mass_mₑ": 3.8, "effective_density_of_valence_states_at_300_K_per_cm3": 1.8e+20, "valence_top_at": "zone-boundary point k = (0.5, 0, 0)", "distance_to_the_next_valence_band_eV": 0.42}, "structure": {"cell": {"a": 5.483, "b": 6.984, "c": 9.006, "alpha": 90.8, "beta": 83.35, "gamma": 68.28}, "sites": [["Sn", "1a", 0, 0, 0], ["Sn", "2i", 0.1545, 0.6077, 0.3292], ["P", "2i", 0.2354, 0.6446, 0.7178], ["P", "2i", 0.3462, 0.3079, 0.9602], ["O", "2i", -0.0742, 0.4198, 0.386], ["O", "2i", 0.0681, 0.852, 0.7987], ["O", "2i", 0.1938, 0.1801, 0.9073], ["O", "2i", 0.3218, 0.4731, 0.8357], ["O", "2i", 0.2343, 0.4181, 0.1101], ["O", "2i", 0.3558, 0.8135, 0.0604], ["O", "2i", 0.4908, 0.6437, 0.6332]], "relaxed_in": "r²SCAN+rVV10", "starting_structure": "a calculated one from the Materials Project"}, "ground_state": {"method": "r²SCAN+rVV10", "program": "dft", "energy_above_hull_meV_per_atom": 47, "magnetic_order": "none"}, "notes_on_the_results": {"notes": ["The remaining notes are on the crystal's structure and ground state.", "The crystal's relaxation moved far from the starting structure.", "The crystal's strongest bonds, judged by their lengths, formed layers before its relaxation, and now form a three-dimensional network.", "Another structure of this formula, one from the Materials Project in space group P2_1/c, lies 15 meV per atom below the crystal."]}, "run_times": {"this_property": ["r²SCAN+rVV10 single point with band energies, 6 runs (21 atoms, 40 k-points): from 11 s (bands at 1 k-point) to 46 s (bands at 320 k-points) on 16 vCPUs (Intel Xeon), summing to 2.5 min.", "BoltzTraP2, band interpolation and Boltzmann transport (21 atoms, 3 bands, 597 irreducible k-points): 6 s on 4 vCPUs (Intel Xeon).", "Together these used 40 vCPU-minutes."]}}